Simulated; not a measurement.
{"formula": "C2H9BKN", "space_group": "P2_1/c", "property": "spin–orbit splittings at the band edges", "method": {"name": "r²SCAN with spin–orbit coupling", "program": "dft", "known_error": "In our tests on 11 semiconductors with no atom heavier than tellurium, r²SCAN's split-off energies were typically 5% under the measured ones (in Carrier and Wei, arXiv:cond-mat/0403409), while its gaps are usually too narrow, and its spin splittings have had only one test against measurement (Sakano et al., arXiv:1205.3005)."}, "notes": ["The bands, and so the gap, were made self-consistent with spin–orbit coupling, with no atom moved.", "The crystal has an inversion, which with time reversal keeps every level twofold, so no band's spins are split.", "Coordinates of k are in the reciprocal axes of the conventional cell.", "The remaining notes are on the crystal's structure and ground state.", "The gap in r²SCAN+rVV10 is typically 20 to 30% too narrow, by our tests."], "structure": {"cell": {"a": 10.645, "b": 5.347, "c": 9.373, "beta": 95.32}, "sites": [["K", "4e", 0.1387, 0.0264, 0.1841], ["B", "4e", 0.1524, 0.4984, 0.3454], ["C", "4e", 0.3493, 0.1884, 0.9624], ["C", "4e", 0.3632, 0.5868, 0.2664], ["N", "4e", 0.2856, 0.0976, 0.8294], ["H", "4e", 0.092, 0.1617, 0.905], ["H", "4e", 0.0971, 0.5396, 0.2257], ["H", "4e", 0.1509, 0.6958, 0.4172], ["H", "4e", 0.2925, 0.1671, 0.5081], ["H", "4e", 0.3201, 0.6427, 0.1606], ["H", "4e", 0.3679, 0.039, 0.0438], ["H", "4e", 0.377, 0.7578, 0.3333], ["H", "4e", 0.4413, 0.2296, 0.4459], ["H", "4e", 0.4572, 0.5125, 0.2519]], "relaxed_in": "r²SCAN+rVV10", "starting_structure": "a measured one from the Crystallography Open Database"}, "values": {"r²SCAN_gap_without_the_coupling_eV": 4.15, "r²SCAN_gap_with_the_coupling_eV": 4.15, "valence_top_at": "zone-boundary point k = (0, 0.5, 0)", "conduction_bottom_at": "Γ", "valence_spin_splitting_meV": 0, "valence_spin_splitting_coefficient_α_eV_Å": 0, "conduction_spin_splitting_meV": 0, "conduction_spin_splitting_coefficient_α_eV_Å": 0}, "ground_state": {"method": "r²SCAN+rVV10", "program": "dft", "energy_above_hull_meV_per_atom": 138, "magnetic_order": "none"}, "notes_on_the_results": {"notes": ["Without the coupling, neither edge is a threefold level that lies clear of the other bands, so no split-off energy is given.", "The remaining notes are on the crystal's structure and ground state.", "Its volume ends 7% smaller than in the measured structure from which it began. The calculation leaves out thermal and zero-point expansion."]}, "run_times": {"this_property": ["r²SCAN single point, 2 runs (56 atoms): 7 s (24 k-points) and 13 s (80 k-points) on 16 vCPUs (AMD EPYC).", "r²SCAN single point with band energies, 2 runs (56 atoms, 24 k-points): 8 s (bands at 10 k-points) and 13 s (bands at 55 k-points) on 16 vCPUs (AMD EPYC).", "r²SCAN+SOC single point with band energies (56 atoms, 24 k-points, with a search for the band edges over many further k-points): 20 s on 16 vCPUs (AMD EPYC).", "Together these used 16 vCPU-minutes."]}}